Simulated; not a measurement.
{"formula": "Ti4PdBi2", "space_group": "I4/mcm", "property": "altermagnetism and spin splitting", "method": {"name": "r²SCAN", "program": "dft", "known_error": "Its classing of a given order agreed with a second analysis for all 137 antiferromagnets in our tests, so it is as sure as the calculated order and structure."}, "notes": ["In the calculated order, spins are parallel out to 3.10 Å, and opposed in 1/3 of the Ti–Ti pairs at 3.14 Å and in half at 3.37 Å. The real crystal's pattern can be another.", "The values leave out spin–orbit coupling.", "The remaining notes are on the crystal's structure and ground state.", "r²SCAN can give a metal moments that are too large, or that the real one lacks, and can choose the wrong order."], "caution": "The crystal's structure or ground state is in some doubt; see the notes after the results.", "structure": {"cell": {"a": 10.645, "c": 5.065}, "sites": [["Ti", "16k", 0.0842, 0.2074, 0], ["Pd", "4a", 0, 0, 0.25], ["Bi", "8h", 0.1418, 0.6418, 0]], "relaxed_in": "r²SCAN", "starting_structure": "a calculated one, made by putting other elements into a structure from the Materials Project or the Crystallography Open Database and relaxing it with the learned potential PET-OMat"}, "values": {"is_altermagnet": false, "largest_spin_moment_within_a_sphere_μB": 0.94, "best_other_order_less_best_altermagnet_meV_per_magnetic_atom": -20}, "ground_state": {"method": "r²SCAN", "program": "dft", "energy_above_hull_meV_per_atom": 21, "magnetic_order": "antiferromagnetic", "kind_of_order_is_decided_in_this_method": false}, "notes_on_the_results": {"notes": ["It isn't an altermagnet, since a translation takes one spin's atoms to the other's, which makes the two spins' bands the same at every k-point. Of the orders that were searched, the best altermagnet lies 20 meV per Ti higher. That compares the best order of each sort on the structure and k-points of the search's rougher runs, and so leaves out what each gains by relaxing.", "The remaining notes are on the crystal's structure and ground state.", "The magnetic order is undecided, since the lowest states are too close to rank with confidence.", "In its magnetic order, a distortion strains the crystal by up to 0.6% and shifts atoms by up to 0.01 Å, which is averaged out in the structure that is given."]}}